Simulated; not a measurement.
{"formula": "TlGa2PaCl8", "space_group": "P2/m", "property": "spin–orbit splittings at the band edges", "method": {"name": "r²SCAN with spin–orbit coupling", "program": "dft", "known_error": "In our tests on 11 semiconductors with no atom heavier than tellurium, r²SCAN's split-off energies were typically 5% under the measured ones (in Carrier and Wei, arXiv:cond-mat/0403409), while its gaps are usually too narrow, and its spin splittings have had only one test against measurement (Sakano et al., arXiv:1205.3005)."}, "notes": ["The bands, and so the gap, were made self-consistent with spin–orbit coupling, with no atom moved.", "The crystal has an inversion, which with time reversal keeps every level twofold, so no band's spins are split.", "Coordinates of k are in the reciprocal axes of the conventional cell.", "The remaining notes are on the crystal's structure and ground state.", "Few compounds of Pa have been made, so a missing competing phase is likelier than usual.", "Where empty 5f levels set the gap, that in r²SCAN+rVV10 can be far narrower than a hybrid functional's, and we haven't tested it against measurement.", "With spin–orbit coupling a gap in r²SCAN+rVV10 is usually too narrow, so it needn't be nearer the real one than the gap without."], "caution": "The crystal's structure or ground state is in some doubt; see the notes after the results.", "values": {"r²SCAN_gap_without_the_coupling_eV": 1.17, "r²SCAN_gap_with_the_coupling_eV": 1.02, "valence_top_at": "near k = (0.33, 0, −0.25)", "conduction_bottom_at": "zone-boundary point k = (0.5, 0, 0)", "valence_spin_splitting_meV": 0, "valence_spin_splitting_coefficient_α_eV_Å": 0, "conduction_spin_splitting_meV": 0, "conduction_spin_splitting_coefficient_α_eV_Å": 0}, "structure": {"cell": {"a": 7.187, "b": 9.231, "c": 5.884, "beta": 108.24}, "sites": [["Tl", "1a", 0, 0, 0], ["Ga", "2l", 0.5, 0.2094, 0.5], ["Pa", "1b", 0, 0.5, 0], ["Cl", "2m", 0.2689, 0, 0.5448], ["Cl", "2n", 0.2136, 0.5, 0.4314], ["Cl", "4o", 0.2262, 0.2964, 0.9412]], "relaxed_in": "r²SCAN+rVV10", "starting_structure": "a calculated one from the Alexandria database"}, "ground_state": {"method": "r²SCAN+rVV10", "program": "dft", "energy_above_hull_meV_per_atom": 136, "magnetic_order": "none"}, "notes_on_the_results": {"notes": ["Without the coupling, the conduction edge at the zone-boundary point k = (0.5, 0, −0.5) has three levels within 278 meV. With it, the second pair of levels there lies 352 meV higher than the first, and the third 464 meV higher. The closest fit to one threefold level has a split-off energy of 316 meV. That doesn't count as a value, since they may be unrelated f levels of Pa.", "Without the coupling, the valence edge isn't a threefold level that lies clear of the other bands, so it gets no split-off energy.", "The remaining notes are on the crystal's structure and ground state.", "The crystal's relaxation moved far from the starting structure."]}, "run_times": {"this_property": ["r²SCAN single point, 2 runs (12 atoms): 15 s (36 k-points) and 30 s (96 k-points) on 4 vCPUs (Intel Xeon).", "r²SCAN single point with band energies (12 atoms, 36 k-points, bands at 77 k-points): 11 s on 16 vCPUs (Intel Xeon).", "r²SCAN single point with band energies, 2 runs (12 atoms, 36 k-points): 19 s (bands at 10 k-points) and 20 s (bands at 22 k-points) on 4 vCPUs (Intel Xeon).", "r²SCAN+SOC single point with band energies (12 atoms, 36 k-points, with a search for the band edges over many further k-points): 17 s on 16 vCPUs (Intel Xeon).", "Together these used 13 vCPU-minutes."]}}